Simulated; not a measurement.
{"formula": "Cs2KNaSn4", "space_group": "Cmcm", "property": "Mössbauer parameters", "of": {"nucleus": "119Sn"}, "method": {"name": "r²SCAN", "program": "dft", "known_error": "In our tests its isomer shifts missed 27 measured ones by 0.12 mm/s on average, and its splittings were typically a quarter off, and too large for tin(II)."}, "notes": ["The parameters are for atoms at rest. Velocities are for the γ ray of 23.87 keV. The splitting has the sign of eQVzz, for the excited level's tabulated quadrupole moment Q of −132 mb (Stone, IAEA, INDC(NDS)-0833, 2021). A site's number counts its element's sites in the structure's order.", "The isomer shift is against CaSnO₃ or SnO₂, from the density at the nucleus by a straight line that is fitted to the measured shifts of 27 sites. How well it ranks similar crystals hasn't been tested.", "Spin–orbit coupling is left out, which can move the gradients at and beside Sn. In our tests it moved some heavy elements' by next to nothing, and Bi's in Bi₂Se₃ by over half.", "The remaining notes are on the crystal's structure and ground state.", "The gap in r²SCAN is typically 20 to 30% too narrow, by our tests."], "structure": {"cell": {"a": 7.225, "b": 17.599, "c": 10.7}, "sites": [["Cs", "8f", 0, 0.3905, 0.0625], ["K", "4c", 0, 0.7393, 0.25], ["Na", "4a", 0, 0, 0], ["Sn", "8f", 0, 0.1741, 0.1128], ["Sn", "8g", 0.2112, 0.0562, 0.25]], "relaxed_in": "r²SCAN", "starting_structure": "a calculated one, made by putting other elements into a structure from the Materials Project or the Crystallography Open Database and relaxing it with the learned potential PET-OMat"}, "values": {"sites": {"Sn1": {"isomer_shift_mm_per_s": 2.34, "quadrupole_splitting_mm_per_s": 0.2, "Vzz_1e21_V_per_m2": -2.23, "asymmetry": 0.79, "Vzz_axis": "at 53° to its shortest bond (to Sn)"}, "Sn2": {"isomer_shift_mm_per_s": 2.34, "quadrupole_splitting_mm_per_s": -0.62, "Vzz_1e21_V_per_m2": 6.82, "asymmetry": 0.8, "Vzz_axis": "at 41° to its shortest bond (to Sn)"}}, "mean_isomer_shift_mm_per_s": 2.34}, "ground_state": {"method": "r²SCAN", "program": "dft", "energy_above_hull_meV_per_atom": 25, "magnetic_order": "none"}, "notes_on_the_results": {"notes": ["By Löwdin's projections, Sn1's valence shell holds 1.58 s and 2.80 p electrons, of which the p orbital along the axis of Vzz holds 0.97 electrons, and the two across it 0.91 each on average; Sn2's valence shell holds 1.57 s and 2.85 p electrons, of which the p orbital along the axis of Vzz holds 0.84 electrons, and the two across it 1.01 each on average. These counts move charge from anions to cations, so they compare only between sites with like neighbours, and to about 0.03 electron. In our tests an imbalance of under 0.2 electron followed the gradient poorly. In a few test crystals an s electron was worth about +3.6 mm/s of shift, and a p electron −0.4."]}, "run_times": {"this_property": ["r²SCAN single point with electric field gradients (16 atoms, 72 k-points): 30 s on 4 vCPUs (Intel Xeon).", "r²SCAN single point (16 atoms, 72 k-points): 77 s on 4 vCPUs (Intel Xeon).", "Together these used 7.1 vCPU-minutes."]}}